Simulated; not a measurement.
{"formula": "Ca(N3)2", "space_group": "Fddd", "property": "Seebeck coefficient against doping and temperature", "of": {"carriers": "holes"}, "method": {"name": "Boltzmann equation at a constant relaxation time, on r²SCAN's bands with spin–orbit coupling", "program": "The DFT code and BoltzTraP2 26.3.1"}, "notes": ["BoltzTraP2 interpolated the bands from 224 k-points that symmetry leaves distinct, and misses further points near the edges by about 1 meV.", "Each mass is that of one parabolic band with as many holes and the same conductivity or Seebeck coefficient.", "While one sign of carrier conducts, the coefficient depends on how the relaxation time changes with energy, and not on its length. The second set of values has scattering in proportion to the density of states, which in doped crystals missed measurements by more, nearly always falling short, and sometimes had the wrong sign.", "Doping only moves the Fermi level in the static crystal's bands, which is crude at 10²¹ per cm³. Phonon drag and polarons are left out, and whether the crystal can be so doped or so heated isn't calculated.", "The remaining notes are on the crystal's structure and ground state.", "r²SCAN makes azides too stable beside N₂. So an azide can seem stable though the real one would release energy by giving off N₂.", "The gap in r²SCAN is typically 20 to 30% too narrow, by our tests."], "caution": "Some of these results are doubtful; see the notes after them.", "values": {"net_doping_per_cm3": [1e+18, 1e+19, 1e+20, 1e+21], "seebeck_coefficient_microvolt_per_K": {"300 K": [819, 620, 422, 220], "600 K": [856, 657, 459, 258], "900 K": [880, 682, 483, 284]}, "seebeck_coefficient_with_scattering_by_density_of_states_microvolt_per_K": {"300 K": [830, 631, 434, 239], "600 K": [864, 665, 467, 265], "900 K": [880, 682, 483, 282]}, "seebeck_coefficient_by_axis_microvolt_per_K": {"a": {"300 K": [817, 618, 420, 219], "600 K": [869, 670, 472, 273], "900 K": [904, 706, 508, 309]}, "b": {"300 K": [820, 621, 422, 220], "600 K": [850, 652, 453, 252], "900 K": [868, 670, 471, 271]}, "c": {"300 K": [813, 615, 417, 222], "600 K": [896, 698, 500, 303], "900 K": [939, 741, 543, 345]}}, "conductivity_over_relaxation_time_1e18_per_ohm_m_s": {"300 K": [0.0057, 0.057, 0.57, 5.6], "600 K": [0.0053, 0.053, 0.53, 5.2], "900 K": [0.0049, 0.049, 0.49, 4.9]}, "conductivity_over_relaxation_time_by_axis_1e18_per_ohm_m_s": {"a": {"300 K": [0.0035, 0.035, 0.35, 3.5], "600 K": [0.0034, 0.034, 0.34, 3.4], "900 K": [0.0035, 0.035, 0.35, 3.5]}, "b": {"300 K": [0.013, 0.13, 1.3, 13], "600 K": [0.012, 0.12, 1.2, 12], "900 K": [0.011, 0.11, 1.1, 10]}, "c": {"300 K": [0.00056, 0.0056, 0.056, 0.54], "600 K": [0.0006, 0.006, 0.06, 0.61], "900 K": [0.00071, 0.0071, 0.071, 0.73]}}, "fermi_level_below_the_valence_band_top_eV": {"300 K": [-0.19, -0.13, -0.07, 0.0], "600 K": [-0.41, -0.3, -0.18, -0.05], "900 K": [-0.65, -0.48, -0.3, -0.11]}, "conductivity_mass_in_electron_masses": {"300 K": [5.0, 5.0, 5.0, 5.0], "600 K": [5.3, 5.3, 5.3, 5.4], "900 K": [5.7, 5.7, 5.7, 5.8]}, "seebeck_mass_in_electron_masses": {"300 K": [12, 12, 12, 11], "600 K": [8.3, 8.3, 8.2, 7.8], "900 K": [6.6, 6.7, 6.6, 6.4]}, "highest_power_factor_over_relaxation_time_1e10_W_per_m_K2_s": {"300 K": 27, "600 K": 35, "900 K": 39}, "doping_at_that_power_factor_per_cm3": {"300 K": 1e+21, "600 K": 1e+21, "900 K": 1e+21}, "seebeck_coefficient_at_that_power_factor_microvolt_per_K": {"300 K": 220, "600 K": 258, "900 K": 284}, "gap_of_these_bands_eV": 3.9}, "structure": {"origin_choice": 2, "cell": {"a": 5.909, "b": 11.049, "c": 11.28}, "sites": [["Ca", "8a", 0.125, 0.125, 0.125], ["N", "16g", 0.125, 0.125, 0.4994], ["N", "32h", 0.0261, 0.3065, 0.9986]], "relaxed_in": "r²SCAN", "starting_structure": "a calculated one from the Materials Project"}, "ground_state": {"method": "r²SCAN", "program": "dft", "energy_above_hull_meV_per_atom": 86, "magnetic_order": "none"}, "notes_on_the_results": {"notes": ["The bands have a gap of 3.90 eV, against a gap of 3.90 eV without spin–orbit coupling.", "Within 0.3 eV of their top, the valence bands have maxima at Γ (one valley), at the zone-boundary point k = (0, 0, 1) (one valley, 0.05 eV lower) and at a point near k = (0, 0, 0.48) (2 valleys, 0.15 eV lower). Here k is in the reciprocal axes of the conventional cell. Valleys with a barrier of under 15 meV between them count as one.", "The values without an axis are for grains of all orientations side by side. It can conduct under 5% as well along c as it does at best, so the coefficient there is of little use.", "The highest power factor is sought among the dopings of 10¹⁷ to 10²¹ per cm³ that give the coefficient the carriers' own sign, and leave the Fermi level within 0.5 eV of the gap. At 300, 600 and 900 K it is still rising at one of those limits.", "The remaining notes are on the crystal's structure and ground state.", "Learned potentials relaxed some other structures of this formula and put them higher, and DFT didn't calculate them, so one may still be lower."], "on_the_method": {"known_error": "In our only tests with gaps over 1 eV in r²SCAN, on three oxides and TiCoSb, whose gaps reach 2.2 eV, it fell short of all 14 measured coefficients, typically by a third."}}, "run_times": {"this_property": ["r²SCAN+SOC single point with band energies, 3 runs (14 atoms, 45 k-points): from 7 s (bands at 9 k-points) to 33 s (bands at 192 k-points) on 16 vCPUs (AMD EPYC), summing to 54 s.", "BoltzTraP2, band interpolation and Boltzmann transport (14 atoms, 14 bands, 224 irreducible k-points): 11 s on 4 vCPUs (AMD EPYC).", "BoltzTraP2, band interpolation and search for valleys (14 atoms, 14 bands, 224 irreducible k-points): 5 s on 4 vCPUs (AMD EPYC).", "Together these used 15 vCPU-minutes."]}}